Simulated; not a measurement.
{"formula": "Gd2CoAl4Ge2", "space_group": "I4/mmm", "property": "Mössbauer parameters", "of": {"nucleus": "155Gd"}, "method": {"name": "r²SCAN", "program": "dft", "known_error": "In our tests its isomer shifts missed 17 measured ones by 0.02 mm/s on average, of a range of 0.7."}, "notes": ["The parameters are for atoms at rest. Velocities are for the γ ray of 86.5 keV. The coupling is eQVzz, for the ground level's tabulated quadrupole moment Q of +1270 mb (Stone, IAEA, INDC(NDS)-0833, 2021).", "The isomer shift is against a source in SmPd₃, from the density at the nucleus by a straight line that is fitted to the measured shifts of 17 sites. Thirteen of those sites are in closely related silicides, and none is in an oxide. In our tests on three metals, Vzz was 0.4 to 1.6 times the measured one.", "Spin–orbit coupling is left out, which can move the gradients at and beside Gd. In our tests it moved some heavy elements' by next to nothing, and Bi's in Bi₂Se₃ by over half.", "The gradients are those of the magnetic state, whose order, uneven filling of the orbitals or slight distortion can give a site a gradient or an asymmetry that the structure's symmetry forbids.", "The remaining notes are on the crystal's structure and ground state.", "r²SCAN can choose the wrong magnetic order in a metal."], "values": {"sites": {"Gd": {"isomer_shift_mm_per_s": 0.54, "quadrupole_coupling_mm_per_s": 1.77, "Vzz_1e21_V_per_m2": 4.02, "asymmetry": 0.06, "Vzz_axis": "along c (towards a neighbouring Ge)"}}}, "structure": {"cell": {"a": 4.133, "c": 19.53}, "sites": [["Gd", "4e", 0, 0, 0.1837], ["Co", "2a", 0, 0, 0], ["Al", "8g", 0, 0.5, 0.065], ["Ge", "4e", 0, 0, 0.3387]], "relaxed_in": "r²SCAN", "starting_structure": "a calculated one from the Materials Project"}, "ground_state": {"method": "r²SCAN", "program": "dft", "energy_above_hull_meV_per_atom": 0, "magnetic_order": "antiferromagnetic"}, "notes_on_the_results": {"notes": ["No hyperfine field is given, since in our tests at Eu and Gd its contact part was 3 to 8 times the whole measured field."]}, "run_times": {"this_property": ["r²SCAN single point with electric field gradients, 2 runs (18 atoms, spin-polarised): 43 s (280 k-points) and 98 s (576 k-points) on 16 vCPUs (AMD EPYC)."]}}